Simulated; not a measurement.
{"formula": "InGa3Sb4", "space_group": "P-43m", "property": "barrier to an ion's migration", "of": {"ion": "Sb", "charge": -3, "mechanism": "vacancy", "path": "the easiest"}, "method": {"name": "HSE06 in a supercell, on paths from nudged elastic bands in the learned potential PET-MAD", "program": "The DFT code, with UPET 0.3.1 and ASE 3.30 for the paths", "known_error": "In our tests on 21 barriers of charged defects in insulators, nearly all of them vacancies, HSE06 missed the measured one by 0.16 eV on average and was too low in 17, where r²SCAN missed by 0.13 eV; none of those had a charge of over 2, for which supercells err more."}, "notes": ["Those differ slightly, which adds to the error of any difference between the runs, and can by itself fail a check.", "The values leave out spin–orbit coupling.", "The remaining notes are on the crystal's structure and ground state.", "With spin–orbit coupling a gap in r²SCAN+rVV10 is usually too narrow, so it needn't be nearer the real one than the gap without."], "caution": "Some of these results are doubtful; see the notes after them.", "values": {"barrier_eV": null}, "structure": {"cell": {"a": 6.211}, "sites": [["In", "1a", 0, 0, 0], ["Ga", "3c", 0, 0.5, 0.5], ["Sb", "4e", 0.2583, 0.2583, 0.2583]], "relaxed_in": "r²SCAN+rVV10", "starting_structure": "an ordered model of a disordered alloy, made by putting other elements into a structure from the Materials Project or the Crystallography Open Database and relaxing it with the learned potential PET-OMat"}, "ground_state": {"method": "r²SCAN+rVV10", "program": "dft", "energy_above_hull_meV_per_atom": 14, "magnetic_order": "none"}, "notes_on_the_results": {"notes": ["No barrier is given, since with the charge of Sb as a simple ion, the vacancy's supercell has no gap left in HSE06, so either that isn't its charge, a level is partly filled, or the supercell is too small.", "The search ran in the learned potential PET-MAD, in a supercell of 64 atoms that repeats every 12.4 Å, with the crystal's lattice held. The vacancy is made by removing Sb³⁻, against a uniform background charge. A real vacancy may take a lower charge than that. The lattice is r²SCAN+rVV10's, and HSE06's own could give another barrier. Nothing is added to HSE06 for the dispersion forces that the ground state's method has.", "r²SCAN+rVV10 by the DFT code ran first, and put the saddle that seems to limit the path at 1.67 eV, with no correction for the cell's size. That isn't HSE06's value.", "As the potential relaxes it, without DFT, the vacancy is on a single site (1 atom of In has moved 1.6 Å).", "Energies are counted from the vacancy's lowest form, and the potential's values, with the same correction for the cell's size, are in brackets. Those come from structures that the potential relaxed and DFT didn't. The hop calculated in HSE06 is one of 4.39 Å along ⟨110⟩, with its saddle at 2.04 eV (2.05).", "The potential's own energies, on structures that it relaxed and DFT didn't, give 2.05 eV. Taken as they stand, DFT's give a path in all three directions at 2.04 eV, which includes +0.08 eV for the cell's size, from structures that the potential relaxed and DFT didn't. That figure fails a check, so it may be far off, and doesn't count as a value.", "In the supercell the potential has 1.97 eV for the saddle that limits its own easiest path, and on the same structures, with no atom moved, a second potential, PET-OMat, has 1.72 eV.", "The remaining notes are on the crystal's structure and ground state.", "In r²SCAN+rVV10, a gap as narrow as this crystal's is often half the real one, or less."]}, "run_times": {"this_property": ["HSE06 single point (8 atoms, 32 k-points): 9 s on 16 vCPUs (AMD EPYC).", "HSE06 single point, 3 runs (63 atoms, 4 k-points, charged cell): 65 to 78 s each on 32 vCPUs (AMD EPYC), summing to 3.7 min.", "r²SCAN+rVV10 single point (8 atoms, 32 k-points): 5 s on 4 vCPUs (AMD EPYC).", "r²SCAN+rVV10 single point, 4 runs (63 atoms, 4 k-points, charged cell): 15 to 19 s each on 16 vCPUs (AMD EPYC), summing to 70 s.", "The learned potential PET-MAD, relaxations and nudged elastic bands for a vacancy's hops (63 atoms, at least 4 paths, minima and saddles relaxed again with 255 atoms): 3.8 min on 16 vCPUs (Intel Xeon).", "The learned potential PET-MAD, finite-difference Hessian to precondition DFT's steps, 2 runs (63 atoms): 65 to 70 s each on 4 vCPUs (AMD EPYC).", "HSE06 single point, 6 runs (63 atoms, 4 k-points, charged cell): 11 to 32 min each on 32 vCPUs, summing to 2.3 h.", "Together these used 78 vCPU-hours."]}}